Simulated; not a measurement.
{"formula": "LiTaO3", "space_group": "R3c", "property": "each d shell's own U and V, and the gap and moments with them", "method": {"name": "linear response for U and V, starting from the crystal as relaxed in r²SCAN", "program": "dft", "settings": {"element": "Ta"}, "run_in": "PBEsol+U+V", "as_run": ["The DFT code calculated U and V by linear response in PBEsol, without spin and with no atom moved, and repeated that until they were self-consistent."], "by_quantity": ["band gap: PBEsol with its own U and V"], "in_general": "U, the repulsion within a d shell, and V, that with the ligands' p shells, come from their occupations' response to shifted levels, self-consistently in PBEsol, on the ground state's structure and magnetic order. A U belongs to its functional and orbitals, here the 2+ ions'. Gaps missed measured ones by 0.7 eV on average. A 3d oxide's valence top can be falsely O p, as in LiCoO₂. The DFT code calculates the states, their responses and each U and V. Our own scripts take means, gaps and orbitals' shares from its outputs, and the middle of any V that it gives only as a range.", "caveats": ["U and V are calculated, but the orbitals on which they act were chosen here partly for giving gaps nearer to some measured ones, perhaps including this crystal's."]}, "notes": ["The DFT code calculated U and V by linear response in PBEsol, without spin and with no atom moved, and repeated that until they were self-consistent."], "values": {"mean_U_by_linear_response_in_eV": 3.74, "mean_V_to_the_ligands_by_linear_response_in_eV": 1.11, "band_gap_by_PBEsol+U+V_in_eV": 4.65, "largest_moment_of_an_atom_by_PBEsol+U+V_in_μB": 0, "d_share_of_the_valence-band_top_by_PBEsol+U+V_in_%": 1}, "structure": {"cell": {"a": 5.136, "c": 13.8}, "sites": [["Li", "6a", 0, 0, 0], ["Ta", "6a", 0, 0, 0.2168], ["O", "18b", 0.0471, 0.3437, 0.2856]], "relaxed_in": "r²SCAN", "starting_structure": "a measured one from the Crystallography Open Database"}, "notes_on_the_results": {"notes": ["U: Ta 3.74 eV. V: Ta–O 1.16 eV at 1.91 Å and 1.06 eV at 2.07 Å.", "Raising the d levels of one Ta atom drives electrons out of its shell at 0.335 per eV with the potential held, and at 0.162 once the other electrons have responded. U is roughly the difference of those two rates' reciprocals.", "Occupations of the natural d orbitals, out of 1: Ta, 2.68 electrons, 0.33 × 2, 0.23 × 3 of each spin.", "Band gap: U and V give 4.65 eV, the same U alone gives 4.33 eV, and plain PBEsol gives 3.84 eV.", "Within 0.3 eV of the k-mesh's band edges, the valence band is 98% O p, and the conduction band 90% Ta d and 9% O p. Here d is counted on the 2+ ions' orbitals."]}, "run_times": {"this_calculation": ["PBEsol+U+V self-consistent Hubbard parameters by DFPT with ground states and bands (10 atoms, 3×3×3 k-mesh, 9-point q-mesh): 1.8 min on 4 vCPUs (AMD EPYC)."]}}